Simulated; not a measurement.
{"formula": "CoCr2Ti3(PO4)6", "space_group": "P1", "property": "magnetic ground state among collinear orders", "method": {"name": "r²SCAN+U (U = 2.3 eV on Co, 1 eV on Cr and 1.4 eV on Ti)", "program": "dft", "known_error": "On oxides and halides with a U in our tests, it told rightly whether a magnet has a net moment or is an antiferromagnet in 158 of 184, missed measured ordered moments by 0.3 μB on average, and gave an order to 10 of 11 that really have none. Its competing phases and elements may have used any of our builds. Put on one zero, their energies agreed within 0.13 meV per atom in nine of ten, but about one magnetic run in fifty ended in another state."}, "notes": ["The moments are spins alone, and a site's is that within a sphere whose radius is about 0.4 of its atom's shortest bond.", "A label such as Cr1 counts that element's sites, in the structure's order.", "In our tests on oxides, the gap in r²SCAN with a U missed measured ones by 0.5 eV on average, and was about as often too wide as too narrow.", "With a U, an order of the d orbitals can distort a crystal far more than it really does."], "caution": "Some of these results are doubtful; see the notes after them.", "values": {"magnetic_order": "ferromagnetic", "kind_of_order_is_decided_in_this_method": false, "net_moment_μB_per_formula_unit": 11.0, "magnetisation_T": 0.29, "site_moments_μB": {"Co": 2.61, "Cr1": 3.19, "Cr2": 3.25, "Ti1": 0.03, "O23": 0.04}, "list_of_orders": [{"order": "spins opposed in none of the Co–Cr1 pairs at 2.92 Å, 2/3 of the Co–Cr2 pairs at 4.98 Å and none of the Cr1–Cr2 pairs at 5.95 Å", "energy_meV_per_magnetic_atom": -0.2}, {"order": "parallel spins", "energy_meV_per_magnetic_atom": 0}, {"order": "spins opposed in none of the Co–Cr1 pairs at 2.92 Å, 1/3 of the Co–Cr2 pairs at 4.98 Å and none of the Cr1–Cr2 pairs at 5.95 Å", "energy_meV_per_magnetic_atom": 0.0}, {"order": "spins opposed in all of the Co–Cr1 pairs at 2.92 Å, 2/3 of the Co–Cr2 pairs at 4.98 Å and all of the Cr1–Cr2 pairs at 5.95 Å", "energy_meV_per_magnetic_atom": 1.1}, {"order": "Co opposed to Cr (spins opposed in all of the Co–Cr1 pairs at 2.92 Å, all of the Co–Cr2 pairs at 4.98 Å and none of the Cr1–Cr2 pairs at 5.95 Å)", "energy_meV_per_magnetic_atom": 1.5}]}, "structure": {"cell": {"a": 8.443, "b": 8.448, "c": 8.578, "alpha": 91.7, "beta": 118.22, "gamma": 119.2}, "sites": [["Co", "1a", 0, 0, 0], ["Cr", "1a", 0.2796, 0.86, 0.1354], ["Cr", "1a", 0.2815, 0.3607, 0.6402], ["Ti", "1a", 0.5753, 0.7194, 0.286], ["Ti", "1a", 0.5804, 0.216, 0.7891], ["Ti", "1a", 0.993, 0.5057, 0.4935], ["P", "1a", 0.0803, 0.4114, 0.1771], ["P", "1a", 0.0811, 0.906, 0.3957], ["P", "1a", 0.4945, 0.813, 0.8916], ["P", "1a", 0.4981, 0.3115, 0.1043], ["P", "1a", 0.7689, 0.6048, 0.6753], ["P", "1a", 0.8038, 0.1118, 0.6053], ["O", "1a", 0.0972, 0.7533, 0.4806], ["O", "1a", 0.1101, 0.2555, 0.1523], ["O", "1a", 0.11, 0.4502, 0.3688], ["O", "1a", 0.115, 0.8999, 0.2376], ["O", "1a", 0.2551, 0.1044, 0.5557], ["O", "1a", 0.2555, 0.6092, 0.1872], ["O", "1a", 0.3009, 0.6163, 0.7283], ["O", "1a", 0.335, 0.1209, 0.1026], ["O", "1a", 0.4627, 0.8123, 0.0563], ["O", "1a", 0.468, 0.2913, 0.9119], ["O", "1a", 0.4783, 0.4776, 0.1446], ["O", "1a", 0.4824, 0.9786, 0.827], ["O", "1a", 0.5896, 0.4448, 0.6965], ["O", "1a", 0.6212, 0.9462, 0.4141], ["O", "1a", 0.6502, 0.6624, 0.5128], ["O", "1a", 0.6804, 0.1757, 0.6477], ["O", "1a", 0.7014, 0.8352, 0.9469], ["O", "1a", 0.728, 0.3704, 0.2571], ["O", "1a", 0.8555, 0.8635, 0.3279], ["O", "1a", 0.8579, 0.3655, 0.0139], ["O", "1a", 0.8637, 0.5192, 0.6151], ["O", "1a", 0.9319, 0.0641, 0.7598], ["O", "1a", 0.9557, 0.7648, 0.8602], ["O", "1a", 0.9659, 0.272, 0.5666]], "relaxed_in": "r²SCAN+U (U = 2.3 eV on Co, 1 eV on Cr and 1.4 eV on Ti)", "starting_structure": "a calculated one from the Materials Project"}, "ground_state": {"method": "r²SCAN+U", "program": "dft", "energy_above_hull_meV_per_atom": 51}, "notes_on_the_results": {"notes": ["By their coarse meshes of k-points, the list's energies can be several meV off.", "The crystal's relaxation began in space group R3 with 36 atoms in the primitive cell, and didn't keep that symmetry.", "The lowest calculated mixture of competing phases rests on the fitted energy of Co, with which that metal's compounds are usually off by 0.1 eV for each of its atoms, and seldom by over 0.3. Alloys and other metal-rich compounds of Co are left out in r²SCAN+U, and one of them might lower the mixture.", "The magnetic order is undecided, since the lowest states are too close to rank with confidence. One of them has opposed spins and no net moment, and the values are for another.", "No state is clearly lower than this one, of those found from 32 collinear starts. The list's distances and energies, per Co or Cr atom, are from rougher runs with fewer k-points, on the structure relaxed from parallel spins. With the full k-points, and relaxed only where that promised a gain, the best other state lies 0.1 meV per Co or Cr atom lower. That is so slight that parallel spins are shown by convention. The list leaves out further states, from +0.1 up.", "The electrons with a U may settle in several states, and this is the lowest that a search found in this cell. The orbitals with a U have less symmetry than the starting structure, and the atoms were free to follow. A run that starts from free atoms' orbitals, with high parallel spins, ends instead in a metal. That lies 41 meV per atom above the lowest state that a search of the orbitals finds, with both on a starting guess that a learned potential had relaxed and DFT hadn't."]}}